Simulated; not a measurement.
{"formula": "LaFeP", "space_group": "P4/nmm", "property": "orbital make-up of the electronic states", "method": {"name": "r²SCAN+rVV10, with Löwdin's projections of the states", "program": "our DFT code", "known_error": "In our tests on 61 crystals, our DFT code and VASP agreed within 0.05 eV on a centre and 1 point on a share nine times in ten, but another choice of orbitals often changes a share by 10 to 60% of itself, and typically moves a centre by 0.1 eV, or by 0.3 for an early metal's d and 0.7 for a metal's p."}, "notes": ["Our DFT code projects the states on free atoms' orbitals, made orthogonal by Löwdin's method, and our own script averages over energy, so counts and shares are approximate.", "A shell's centre is the mean energy of the middle 80% of its filled states, over all its element's atoms, and its marks are the means around their 10% and 90% points. Its count includes its share of the bonds, so a formally empty shell has one too.", "Energies are from the Fermi level, and states are counted down to −12 eV, or −17 for La 5d and P 3p. A shell may have gaps between its marks, so its centre is a mean and needn't be a level. Weight in a distant band can pull a mark far out, and the centre too.", "Densities of states are of both spins, and are converged to about 5%, except beside narrow peaks and in dips. Those at the Fermi level are averaged over about 0.1 eV, so beside a steep edge they take in its tail.", "The rest of the states lies in shells that aren't named, such as most elements' outer s, or in no orbital, as between the atoms. Most metals' empty p shells aren't projected on, so their neighbours' counts and shares take in part of that weight.", "The d shell of La is wide enough to take in part of the neighbours' states, so its weight in the filled states and at the Fermi level can be too high.", "The f shell of La is empty in the free atom, so its count is mixed in from other states, and its weight in the filled states and at the Fermi level depends much on the projection.", "The remaining notes are on the crystal's structure and ground state.", "In square sheets of Fe in tetrahedra, r²SCAN gives moments that are too large, and often a gap. Real crystals with such sheets are mostly metals, with smaller moments or, as in FeSe and LiFeAs, no magnetic order."], "caution": "The crystal's structure or ground state is in some doubt; see the notes after the results.", "values": {"filled_shells": {"La 5d": {"electrons_per_atom": 2.3, "centre_eV": -2.0, "lower_mark_eV": null, "upper_mark_eV": -0.3}, "La 4f": {"electrons_per_atom": 0.2, "centre_eV": -1.83, "lower_mark_eV": -5.6, "upper_mark_eV": -0.3}, "Fe 3d": {"electrons_per_atom": 7.0, "centre_eV": -1.92, "lower_mark_eV": -4.5, "upper_mark_eV": -0.5}, "P 3p": {"electrons_per_atom": 3.6, "centre_eV": -4.28, "lower_mark_eV": -5.7, "upper_mark_eV": -2.5}}, "states_at_the_fermi_level_per_eV_per_atom": 0.23, "mean_states_per_eV_per_atom_in_ranges_from_the_fermi_level": {"−1.5 to 0 eV": 1.12, "−0.3 to 0 eV": 0.71, "0 to 0.3 eV": 0.1, "0 to 1.5 eV": 0.83}, "shares_at_the_fermi_level_percent": {"La 5d": 44, "Fe 3d": 37, "P 3p": 6, "La 4f": 4, "the rest": 9}, "states_at_the_fermi_level_per_eV_per_atom_of_its_element": {"La 5d": 0.3, "La 4f": 0.028, "Fe 3d": 0.26, "P 3p": 0.041}}, "structure": {"origin_choice": 2, "cell": {"a": 3.827, "c": 8.367}, "sites": [["La", "2c", 0.25, 0.25, 0.2908], ["Fe", "2a", 0.75, 0.25, 0], ["P", "2c", 0.25, 0.25, 0.8648]], "relaxed_in": "r²SCAN+rVV10", "starting_structure": "a calculated one from the Alexandria database"}, "ground_state": {"method": "r²SCAN+rVV10", "program": "our DFT code", "energy_above_hull_meV_per_atom": 318, "magnetic_order": "antiferromagnetic"}, "notes_on_the_results": {"notes": ["Part of La 5d lies far down, among the s bands, which pull its lower mark down to −7.4 eV, so that isn't given as a value.", "Within 1.5 eV of the Fermi level the density of states, per eV and atom and averaged over about 0.1 eV, is highest (1.69) at −0.60 eV. It stays above half of that from −1.38 to −0.23 eV. Within 1.5 eV of the Fermi level it is lowest (0.090) at +0.15 eV.", "The remaining notes are on the crystal's structure and ground state.", "DFT often gives a metal weak moments that the real one lacks, so this one's may not be real."]}, "run_times": {"this_property": ["Our DFT code, r²SCAN+rVV10 single point with density of states (6 atoms, 405 k-points, 2,312-point k-mesh for the density of states, spin-polarised): 47 s on 16 vCPUs (AMD EPYC)."]}}